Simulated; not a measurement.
{"formula": "Ta4BP", "space_group": "P4/mcc", "property": "electric field gradients and quadrupole couplings", "method": {"name": "r²SCAN", "program": "dft", "known_error": "In our tests on 74 crystals, 83 quadrupole couplings of various elements lay typically 10% from the measured ones, and within 25% four times in five, though small ones can be far off."}, "notes": ["The gradients are for atoms at rest. Vzz is the tensor's principal value of largest size. A coupling is the size of eQVzz/h, for the isotope's tabulated quadrupole moment Q (Stone, IAEA, INDC(NDS)-0833, 2021).", "Spin–orbit coupling is left out, which can move the gradients at and beside Ta. In our tests it moved some heavy elements' by next to nothing, and Bi's in Bi₂Se₃ by over half."], "caution": "Some of these results are doubtful; see the notes after them.", "structure": {"cell": {"a": 5.856, "c": 5.063}, "sites": [["Ta", "8m", 0.1551, 0.321, 0], ["B", "2a", 0, 0, 0.25], ["P", "2c", 0.5, 0.5, 0.25]], "relaxed_in": "r²SCAN", "starting_structure": "a calculated one from the Alexandria database"}, "values": {"sites": {"Ta": {"Vzz_1e21_V_per_m2": -10.8, "asymmetry": 0.63, "isotope": "181Ta", "quadrupole_coupling_size_MHz": 827, "highest_NQR_line_MHz": 170}, "B": {"Vzz_1e21_V_per_m2": 1.22, "asymmetry": 0.0, "Vzz_axis": "along c (towards a neighbouring B)", "isotope": "11B", "quadrupole_coupling_size_MHz": 1.19, "highest_NQR_line_MHz": 0.596}, "P": {"Vzz_1e21_V_per_m2": 7.19, "asymmetry": 0.0}}}, "ground_state": {"method": "r²SCAN", "program": "dft", "energy_above_hull_meV_per_atom": 90, "magnetic_order": "none"}, "notes_on_the_results": {"notes": ["By Löwdin's projections, B's p orbital along the axis of Vzz holds 0.75 electrons, and the two across it 0.99 each on average. These counts move charge from anions to cations, so they compare only between sites with like neighbours, and to about 0.03 electron. In our tests such counts followed large changes of a gradient, but not always those of about 10%.", "At Ta and P, a coarser mesh of k-points may change the gradient by up to a quarter, or by 0.04 × 10²¹ V/m² where it is small."]}, "run_times": {"this_property": ["r²SCAN single point with electric field gradients (12 atoms, 1,134 k-points): 8 s on 16 vCPUs (AMD EPYC).", "r²SCAN single point with electric field gradients (12 atoms, 490 k-points): 12 s on 4 vCPUs (Intel Xeon).", "r²SCAN single point (12 atoms, 490 k-points): 23 s on 4 vCPUs (Intel Xeon).", "Together these used 4.5 vCPU-minutes."]}}